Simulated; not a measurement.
{"formula": "ZnSnN2", "space_group": "I-42d", "property": "vacancy", "of": {"defect": "N vacancy", "charge": 0}, "method": {"name": "r²SCAN supercell, relaxed in a fixed cell", "program": "dft", "known_error": "In 25 pure metals the vacancy's energy was 0.3 eV from the measured one on average and up to 1.1 eV off, and five vacancies other than O's in compounds with a gap were 0.2 to 1.1 eV too low; no alloy or metallic compound was checked, and of magnetic compounds only two oxides, whose O vacancies were 0.3 and 0.9 eV too high."}, "notes": ["It is in a supercell of 80 atoms that repeats every 10.6 Å.", "In the compound the chemical potential of N is at most its element's, and wherever it is lower, the vacancy costs less by as much.", "This functional tends to spread electrons that may really be localised, with a distortion and a deep level, and no starting structure was made to localise a single one.", "Only the neutral defect was calculated, though in a crystal with a gap a charged one may cost less.", "The values leave out spin–orbit coupling."], "caution": "Some of these results are doubtful; see the notes after them.", "structure": {"cell": {"a": 4.745, "c": 9.575}, "sites": [["Zn", "4a", 0, 0, 0], ["Sn", "4b", 0, 0, 0.5], ["N", "8d", 0.2468, 0.25, 0.125]], "relaxed_in": "r²SCAN", "starting_structure": "a calculated one from the Open Quantum Materials Database"}, "values": {"formation_energy_with_its_atom_put_in_its_element_eV": 0.67, "the_same_with_no_atom_moved_eV": 1.06, "element_as": "N₂ molecules", "change_of_net_moment_muB": null}, "ground_state": {"method": "r²SCAN", "program": "dft", "energy_above_hull_meV_per_atom": 8, "magnetic_order": "none"}, "notes_on_the_results": {"notes": ["Relaxing moves the nearest atoms: 2 Zn by 0.29 Å outwards; 2 Sn by 0.15 Å inwards.", "It has a moment of 0.13 μB. This cell's electrons don't divide between the spins in whole numbers, as a lone defect's would, so its moment is unsure. The crystal's gap in r²SCAN is 0.39 eV, and the vacancy leaves 1.0 electrons in the conduction band or near it. Electrons or holes crowd the band of so small a cell, and an estimate of that, 0.89 eV, has been taken off the energy. Even so, the vacancy's energy can lie 0.5 eV from a lone one's.", "A learned potential (PET-OMat) gave DFT its first guess, and found no other low minimum by pushing the atoms around this vacancy.", "The remaining notes are on the crystal's structure and ground state.", "The crystal lies 8 meV per atom above another structure of this formula, one from the Materials Project in space group Pna2_1.", "In r²SCAN, a gap as narrow as this crystal's is often half the real one, or less."]}, "run_times": {"this_property": ["The learned potential PET-OMat, relaxations of a supercell with a vacancy (79 atoms, 1 defect position): 42 s on 16 vCPUs (Intel Xeon).", "r²SCAN relaxation in a fixed cell, 3 runs (12 k-points): from 49 s (80 atoms, 4 steps) to 95 s (79 atoms, spin-polarised, 3 steps) on 16 vCPUs (AMD EPYC), summing to 3.7 min.", "r²SCAN single point, 6 runs: from 14 s (8 atoms, 480 k-points) to 5.9 min (79 atoms, 48 k-points, spin-polarised) on 16 vCPUs (AMD EPYC), summing to 15 min.", "r²SCAN single point (8 atoms, 120 k-points): 11 s on 4 vCPUs (AMD EPYC).", "Together these used 5.1 vCPU-hours.", "Its runs, timed or not, include those on the perfect crystal, but not any shared ones behind its element's energy."]}}